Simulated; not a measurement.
{"formula": "NiMn4O8", "space_group": "C2/m", "property": "a calculation that gave no result", "of": {"calculation": "magnetocrystalline anisotropy", "settings": {"functional": "r2SCAN", "self-consistent": false}}, "method": {"name": "magnetocrystalline anisotropy, for the crystal as relaxed in r²SCAN+U (U = 2.4 eV on Ni and 1.7 eV on Mn)", "program": "dft"}, "notes": ["The remaining notes are on the crystal's structure and ground state.", "r²SCAN+U can choose the wrong magnetic order, or give one to a crystal that really has none."], "caution": "The crystal's structure or ground state is in some doubt; see the notes after the results.", "structure": {"cell": {"a": 10.168, "b": 5.718, "c": 5.855, "beta": 123.65}, "sites": [["Ni", "2a", 0, 0, 0], ["Mn", "2b", 0, 0.5, 0], ["Mn", "2c", 0, 0, 0.5], ["Mn", "4e", 0.25, 0.25, 0], ["O", "4i", 0.2336, 0, 0.1954], ["O", "4i", 0.2468, 0, 0.778], ["O", "8j", 0.0259, 0.2536, 0.7897]], "relaxed_in": "r²SCAN+U (U = 2.4 eV on Ni and 1.7 eV on Mn)", "starting_structure": "a calculated one from the Materials Project"}, "ground_state": {"method": "r²SCAN+U", "program": "dft", "energy_above_hull_meV_per_atom": 118, "magnetic_order": "ferrimagnetic", "kind_of_order_is_decided_in_this_method": false}, "notes_on_the_results": {"notes": ["The anisotropy is not settled, since the spins' response to spin–orbit coupling comes out unstable. An unstable response may be the method's fault, or the calculated collinear order may be no minimum.", "The remaining notes are on the crystal's structure and ground state.", "Another structure of this formula, one from Alexandria in space group C2/m too but with its atoms arranged differently, lies 58 meV per atom below the crystal.", "The magnetic order is undecided, since the lowest states are too close to rank with confidence.", "The crystal comes out as a metal with its U, which suits insulators: a U favours moments, and an order of charges or orbitals that would open a gap can be missed."]}, "run_times": {"this_calculation": ["r²SCAN single point with force-theorem magnetic anisotropy, stopped by an error, 3 runs (13 atoms, 300 k-points, spin-polarised): 40 s to 2.5 min each on 16 vCPUs, summing to 4.6 min."]}}